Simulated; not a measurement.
{"material": "P6/mmm YSi₂(10-11) on P6/mmm TaB₂(0001)", "family": "joints between two conductors", "design": {"substrate": "TaB2", "film": "YSi2 P6/mmm", "fit": 1}, "method": "One abrupt interface between two stoichiometric slabs in vacuum, at 0 K, with the film strained to the substrate. Indices are on the axes of each space group's standard setting. Each crystal was relaxed beforehand in r²SCAN+rVV10 in VASP. The learned potential PET-MAD ranked its faces and endings, and with D3 chose the arrangement, and but for magnetic metals and some other magnets set the film's thinning and inner displacements and each slab's far face, which DFT holds as they are. r²SCAN+rVV10 in our DFT code (PAW, 480 eV, dipole correction) relaxed up to 6 Å on each side of the interface, and the same atoms of each slab alone, for up to three pairs of endings. The values are those of the pair with the highest work of separation less the cost of its two cuts, which is the potential's less what the bare slabs gain in DFT.", "check_against_measurements": {"summary": "The works were compared with published values for 30 pairs. The 6 pairs of solid elements, whose values rest on estimated surface energies, were 0.27 J/m² off (root mean square), but the 24 of a metal on a carbide, nitride or boride, mostly measured as liquid drops and then raised by 28% (the median by which the solid metals' calculated surface energies exceed their liquids' measured surface tensions), were 1.3 J/m² too high on average, and their differences hardly beat predicting none (1.15 against 1.26 J/m²). The work functions of 41 faces, nearly all of elements, were 0.31 eV off, and 0.11 eV too low on average. Works between other compounds, and the distance, are unchecked. About a fifth of the library was added after this comparison: most of its magnets, ordered alloys and semimetals, every crystal of over 24 atoms, and those with Pr, Nd or a noble gas.", "properties": {"work of separation": {"bar": "missed, with an error in a change of 1.18 J/m², against a bar of 0.45 and 1.44 for predicting no change", "least_change_taken_as_resolved": "1.45 J/m²"}, "contact potential": {"bar": "missed, with an error in a change of 0.41 eV, against a bar of 0.30 and 0.82 for predicting no change", "least_change_taken_as_resolved": "0.45 eV"}}}, "warnings": ["Nothing tests how far the two crystals would react in time, or whether this interface could be grown. Other faces, endings or oxygen contents can give very different values."], "substrate": {"formula": "TaB2", "space_group": "P6/mmm", "lattice_lengths_A": [3.082, 3.082, 3.31], "face": "(0001)", "cells_in_the_ending": 1, "outer_planes_before_relaxing": "Ta, B₂ at 1.7 Å", "on_the_relaxed_bare_face": "each element's outermost atom lies at a depth of 0.0 Å for Ta and 1.5 Å for B", "bare_work_function_eV": 4.91}, "film": {"formula": "YSi2", "space_group": "P6/mmm", "lattice_lengths_A": [4.067, 4.067, 3.975], "face": "(10-11)", "cells_in_the_ending": 1, "outer_planes_before_relaxing": "Si, Y at 0.4 Å, Si at 0.9 Å, Si at 2.6 Å", "on_the_relaxed_bare_face": "each element's outermost atom lies at a depth of 0.0 Å for Si and 0.7 Å for Y", "note": "The lattice lengths are the unstrained crystal's, and the bare levels the strained film's.", "bare_work_function_eV": 4.09}, "fit": "3 cells of YSi₂(10-11) on 8 of TaB₂(0001), with [01-1-1] along [5-4-10], in 65.8 Å² and 141 atoms; the film is strained by +1.1% and +0.5% in the plane and −0.4% along its normal", "values": {"work_of_separation_J_per_m2": 3.75, "shortest_distance_across_A": 2.55, "contact_potential_eV": -0.82}, "standard_errors": {}, "definitions": {"work_of_separation_J_per_m2": "The energy to part the interface into two relaxed slabs, with the film still strained.", "shortest_distance_across_A": "The shortest distance between an atom of the substrate and one of the film.", "contact_potential_eV": "The film's work function less the substrate's, on the bare faces that join."}, "search": ["the learned potential PET-MAD, with D3's dispersion, relaxed 32 placings of 2 pairs of endings, and has a work of separation of 3.88 J/m² for this one", "TaB₂ ends, before relaxing and in one cell of its face, in Ta, B₂ at 1.7 Å", "YSi₂ ends, before relaxing and in one cell of its face, in Si, Y at 0.4 Å, Si at 0.9 Å, Si at 2.6 Å"], "other_endings": [], "bonding": "shortest distance across 2.55 Å (Si–Ta, the film's atom first); contacts within 1.17 times their covalent radii and 0.7 Å of both atoms' shortest: Si–Ta 24.3 per nm² at 2.55–3.11 Å, Y–Ta 7.6 per nm² at 3.07–3.31 Å", "structure": {"cell_A": [[-1.541, 8.007, 0.0], [-7.705, -2.669, 0.0], [0.0, 0.0, 38.4]], "symbols": "B B Ta B B Ta B B Ta B B Ta B B Ta B B Ta B B Ta B B Ta B B Ta B B Ta B B Ta B B Ta B B Ta B B Ta B B Ta B B Ta B B Ta B B Ta B B Ta B B Ta B B Ta B B Ta B B Ta B B Ta B B Ta B B Ta B B Ta B B Ta B B Ta B B Ta B B Ta B B Ta Si Y Si Si Y Si Si Y Si Si Y Si Si Y Si Si Y Si Si Y Si Si Y Si Si Y Si Si Y Si Si Y Si Si Y Si Si Y Si Si Y Si Si Y Si", "substrate_atoms": 96, "positions_from_the_learned_potential_A": [[-6.16, 1.78, 6.73], [-4.62, 0.89, 6.73], [-6.16, -0.0, 8.36], [-6.16, 1.78, 9.99], [-4.62, 0.89, 9.99], [-6.16, -0.0, 11.64], [-6.16, 1.78, 13.29], [-4.62, 0.89, 13.29], [-6.15, 0.0, 14.94], [-6.16, 1.78, 16.57], [-4.6, 0.88, 16.62], [-6.18, 0.0, 18.11], [-7.7, 4.45, 6.73], [-6.16, 3.56, 6.73], [-7.7, 2.67, 8.36], [-7.71, 4.45, 9.99], [-6.16, 3.56, 9.99], [-7.7, 2.67, 11.64], [-7.7, 4.45, 13.29], [-6.16, 3.56, 13.29], [-7.7, 2.67, 14.93], [-7.7, 4.45, 16.55], [-6.17, 3.56, 16.57], [-7.71, 2.67, 18.15], [-3.08, 1.78, 6.73], [-1.54, 0.89, 6.73], [-3.08, -0.0, 8.36], [-3.08, 1.78, 9.99], [-1.54, 0.89, 9.99], [-3.08, -0.0, 11.64], [-3.08, 1.78, 13.29], [-1.54, 0.89, 13.29], [-3.08, -0.0, 14.93], [-3.08, 1.76, 16.61], [-1.56, 0.88, 16.61], [-3.08, -0.0, 18.38], [-4.62, 4.45, 6.73], [-3.08, 3.56, 6.73], [-4.62, 2.67, 8.36], [-4.62, 4.45, 9.99], [-3.08, 3.56, 9.99], [-4.62, 2.67, 11.64], [-4.62, 4.45, 13.29], [-3.08, 3.56, 13.29], [-4.62, 2.66, 14.94], [-4.63, 4.45, 16.56], [-3.08, 3.55, 16.57], [-4.63, 2.69, 18.11], [-4.62, -0.89, 6.73], [-4.62, 6.23, 6.73], [-6.16, 5.34, 8.36], [-4.62, -0.89, 9.99], [-4.62, 6.23, 9.99], [-6.16, 5.34, 11.64], [-4.62, -0.89, 13.29], [-4.62, 6.23, 13.29], [-6.16, 5.35, 14.94], [-4.61, -0.88, 16.61], [-4.63, 6.25, 16.61], [-6.18, 5.33, 18.13], [-7.7, -0.89, 6.73], [-6.16, -1.78, 6.73], [-1.54, 8.0, 8.36], [-7.71, -0.89, 9.99], [-6.16, -1.78, 9.99], [0.0, 0.0, 11.64], [-7.7, -0.89, 13.29], [-6.16, -1.78, 13.29], [-0.01, -0.0, 14.94], [-7.71, -0.89, 16.56], [-6.16, -1.77, 16.57], [-9.22, 5.33, 18.1], [-1.54, 4.45, 6.73], [-7.7, 0.89, 6.73], [-1.54, 2.67, 8.36], [-1.54, 4.45, 9.99], [-7.71, 0.89, 9.99], [-1.54, 2.67, 11.64], [-1.54, 4.45, 13.29], [-7.7, 0.89, 13.29], [-1.55, 2.66, 14.94], [-1.53, 4.45, 16.55], [-7.71, 0.9, 16.57], [-1.54, 2.69, 18.13], [-3.08, 7.12, 6.73], [-1.54, 6.23, 6.73], [-3.08, 5.34, 8.36], [-3.08, 7.12, 9.99], [-1.54, 6.23, 9.99], [-3.08, 5.34, 11.64], [-3.08, 7.12, 13.29], [-1.54, 6.23, 13.29], [-3.09, 5.35, 14.94], [-3.1, 7.13, 16.6], [-1.54, 6.23, 16.57], [-3.06, 5.32, 18.1], [-8.34, 5.42, 31.67], [-7.5, 2.55, 30.99], [-2.46, 6.76, 30.88], [-5.69, 3.88, 28.93], [-8.38, 5.44, 28.51], [-7.42, 2.51, 28.09], [-8.81, 3.3, 26.35], [-5.81, 3.95, 25.92], [-8.45, 5.47, 25.48], [-0.51, 0.98, 23.73], [-1.24, 6.06, 23.04], [-6.05, 3.98, 22.89], [-7.63, 4.42, 20.27], [-4.51, 5.08, 20.85], [-2.42, 6.74, 20.13], [-4.75, 0.97, 31.67], [-5.44, 6.11, 30.99], [-6.57, -0.35, 30.88], [-2.09, -0.57, 28.93], [-4.79, 0.99, 28.51], [-5.37, 6.07, 28.09], [-5.21, -1.14, 26.35], [-2.21, -0.5, 25.92], [-4.86, 1.03, 25.48], [-6.25, 1.83, 23.81], [-5.22, -1.05, 23.32], [-2.25, -0.48, 22.94], [-3.44, 0.21, 21.07], [-0.48, 1.37, 20.85], [-5.27, -1.17, 20.23], [-2.69, 4.53, 31.67], [-1.85, 1.66, 30.99], [-4.51, 3.2, 30.88], [-7.74, 0.32, 28.93], [-2.73, 4.55, 28.51], [-1.77, 1.62, 28.09], [-3.15, 2.42, 26.35], [-7.86, 0.39, 25.92], [-2.8, 4.58, 25.48], [-4.18, 5.3, 23.73], [-3.23, 2.38, 23.32], [-8.01, 0.58, 22.89], [-1.48, 4.4, 20.26], [-6.09, 1.74, 20.87], [-3.17, 2.49, 20.23]], "relaxed_positions_A": [[-6.16, 1.78, 6.73], [-4.62, 0.89, 6.73], [-6.16, -0.0, 8.36], [-6.16, 1.78, 9.99], [-4.62, 0.89, 9.99], [-6.16, 0.0, 11.64], [-6.16, 1.78, 13.29], [-4.62, 0.89, 13.29], [-6.16, 0.0, 14.93], [-6.16, 1.78, 16.62], [-4.61, 0.88, 16.65], [-6.19, -0.01, 18.14], [-7.7, 4.45, 6.73], [-6.16, 3.56, 6.73], [-7.7, 2.67, 8.36], [-7.71, 4.45, 9.99], [-6.16, 3.56, 9.99], [-7.7, 2.67, 11.64], [-7.7, 4.45, 13.29], [-6.16, 3.56, 13.29], [-7.71, 2.67, 14.91], [-7.7, 4.44, 16.58], [-6.17, 3.56, 16.61], [-7.74, 2.69, 18.22], [-3.08, 1.78, 6.73], [-1.54, 0.89, 6.73], [-3.08, -0.0, 8.36], [-3.08, 1.78, 9.99], [-1.54, 0.89, 9.99], [-3.08, 0.0, 11.64], [-3.08, 1.78, 13.29], [-1.54, 0.89, 13.29], [-3.09, 0.0, 14.92], [-3.09, 1.76, 16.63], [-1.56, 0.87, 16.64], [-3.09, 0.01, 18.39], [-4.62, 4.45, 6.73], [-3.08, 3.56, 6.73], [-4.62, 2.67, 8.36], [-4.62, 4.45, 9.99], [-3.08, 3.56, 9.99], [-4.62, 2.67, 11.64], [-4.62, 4.45, 13.29], [-3.08, 3.56, 13.29], [-4.62, 2.67, 14.93], [-4.62, 4.46, 16.6], [-3.08, 3.54, 16.6], [-4.63, 2.69, 18.14], [-4.62, -0.89, 6.73], [-4.62, 6.23, 6.73], [-6.16, 5.34, 8.36], [-4.62, -0.89, 9.99], [-4.62, 6.23, 9.99], [-6.16, 5.34, 11.64], [-4.62, -0.89, 13.29], [-4.62, 6.23, 13.29], [-6.16, 5.34, 14.92], [-4.61, -0.87, 16.63], [-4.62, 6.25, 16.64], [-6.15, 5.35, 18.15], [-7.7, -0.89, 6.73], [-6.16, -1.78, 6.73], [-1.54, 8.0, 8.36], [-7.71, -0.89, 9.99], [-6.16, -1.78, 9.99], [0.0, 0.0, 11.64], [-7.7, -0.89, 13.29], [-6.16, -1.78, 13.29], [0.0, -0.0, 14.92], [-7.71, -0.89, 16.6], [-6.15, -1.78, 16.6], [-9.21, 5.32, 18.14], [-1.54, 4.45, 6.73], [-7.7, 0.89, 6.73], [-1.54, 2.67, 8.36], [-1.54, 4.45, 9.99], [-7.71, 0.89, 9.99], [-1.54, 2.67, 11.64], [-1.54, 4.45, 13.29], [-7.7, 0.89, 13.29], [-1.54, 2.67, 14.92], [-1.54, 4.45, 16.58], [-7.71, 0.9, 16.61], [-1.54, 2.66, 18.15], [-3.08, 7.12, 6.73], [-1.54, 6.23, 6.73], [-3.08, 5.34, 8.36], [-3.08, 7.12, 9.99], [-1.54, 6.23, 9.99], [-3.08, 5.34, 11.64], [-3.08, 7.12, 13.29], [-1.54, 6.23, 13.29], [-3.08, 5.34, 14.92], [-3.09, 7.12, 16.64], [-1.54, 6.23, 16.58], [-3.05, 5.32, 18.14], [-8.49, 5.51, 31.74], [-7.65, 2.64, 31.06], [-2.61, 6.85, 30.96], [-5.84, 3.97, 29.0], [-8.53, 5.53, 28.59], [-7.57, 2.6, 28.16], [-8.96, 3.4, 26.42], [-5.96, 4.04, 25.99], [-8.6, 5.56, 25.55], [-0.59, 1.08, 23.77], [-1.3, 6.09, 23.38], [-6.18, 4.06, 22.8], [-7.29, 4.46, 20.33], [-4.34, 5.24, 20.92], [-1.88, 6.42, 20.17], [-4.9, 1.06, 31.74], [-5.6, 6.2, 31.06], [-6.72, -0.26, 30.96], [-2.24, -0.48, 29.0], [-4.94, 1.08, 28.59], [-5.52, 6.16, 28.16], [-5.36, -1.05, 26.42], [-2.36, -0.41, 25.99], [-5.01, 1.12, 25.55], [-6.36, 1.9, 23.81], [-5.32, -1.02, 23.39], [-2.32, -0.44, 23.05], [-3.48, 0.23, 21.14], [-0.54, 1.14, 20.92], [-5.31, -1.12, 20.26], [-2.84, 4.62, 31.74], [-2.0, 1.76, 31.06], [-4.66, 3.3, 30.96], [-7.9, 0.41, 29.0], [-2.88, 4.64, 28.59], [-1.92, 1.71, 28.16], [-3.31, 2.51, 26.42], [-8.01, 0.48, 25.99], [-2.95, 4.68, 25.55], [-4.31, 5.32, 23.77], [-3.32, 2.45, 23.39], [-8.14, 0.65, 22.8], [-1.35, 4.09, 20.33], [-6.1, 1.74, 20.91], [-3.22, 2.5, 20.26]], "largest_force_eV_per_A": 0.046}, "run_times": ["structure search with the learned potential PET-MAD and D3 (141 atoms): 172 s on 16 vCPUs (AMD EPYC).", "r²SCAN+rVV10 relaxation of a slab in our DFT code, 3 runs (45 to 141 atoms): 50 to 187 s each on 16 vCPUs (Intel Xeon).", "r²SCAN+rVV10 single point of a slab in our DFT code, 3 runs (45 to 141 atoms): 35 to 213 s each on 16 vCPUs (Intel Xeon)."]}